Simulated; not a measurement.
{"formula": "Fe3Co2", "space_group": "P4/mmm", "property": "magnetic moments under pressure", "method": {"name": "r²SCAN, from cells of slightly less and more volume with the shape and atoms relaxed, at 0 K", "program": "dft", "known_error": "In our tests of r²SCAN on three strongly magnetic metals, the net moment's fall with pressure was within 12% of the measured one in two of them, but three times too small in YFe₂, and in 29 crystals whose d ln m/d ln V was 1 or more, another meta-GGA found no magnetic order in half, and typically differed by a factor of two in the rest."}, "notes": ["The remaining notes are on the crystal's structure and ground state.", "r²SCAN puts the magnetic metals Cr, Fe and Co too low in energy beside many of their compounds, so one that has been made can seem unstable, most of all where that element is among its competing phases.", "r²SCAN can give a metal moments that are too large, or that the real one lacks, and can choose the wrong order."], "caution": "The crystal's structure or ground state is in some doubt; see the notes after the results.", "values": {"log_moment_slope_with_log_volume": 0.42, "hydrostatic_bulk_modulus_GPa": 195}, "structure": {"cell": {"a": 2.836, "c": 14.26}, "sites": [["Fe", "1a", 0, 0, 0], ["Fe", "1d", 0.5, 0.5, 0.5], ["Fe", "2g", 0, 0, 0.1996], ["Fe", "2g", 0, 0, 0.398], ["Co", "2h", 0.5, 0.5, 0.0994], ["Co", "2h", 0.5, 0.5, 0.2979]], "relaxed_in": "r²SCAN", "starting_structure": "a guess, made by putting other elements into another crystal's structure, and relaxing or resizing it with learned potentials"}, "ground_state": {"method": "r²SCAN", "program": "dft", "energy_above_hull_meV_per_atom": 4, "magnetic_order": "ferromagnetic"}, "notes_on_the_results": {"notes": ["With 2% less and more volume (steps of 0.02 in ln V), and the shape and atoms relaxed, in the same magnetic order, the pressure changes by +4.08 and −3.71 GPa, which is a bulk modulus of 195 GPa. Each 1% of volume changes a by 0.32% and c by 0.35%.", "The integral of the spin density's size, which is 2.71 μB per atom, changes by −0.84% when squeezed and by +0.83% when stretched, so d ln m/d ln V is 0.42. The net moment changes by −0.071 and +0.072 μB per formula unit.", "The remaining notes are on the crystal's structure and ground state.", "The crystal's relaxation moved far from the starting structure."]}, "run_times": {"this_property": ["r²SCAN relaxation in a fixed cell, 5 runs (10 atoms, 864 k-points, spin-polarised): from 15 s (1 step) to 35 s (3 steps) on 16 vCPUs (AMD EPYC), summing to 2.0 min."]}}